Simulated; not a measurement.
{"material": "C49-TiSi₂ on CdSe(0001)", "family": "semiconductors under one contact", "design": {"semiconductor": "CdSe", "face": "(0001)", "contact": "C49-TiSi2"}, "name": "C49-TiSi₂ on CdSe(0001)", "semiconductor": "CdSe", "semiconductor_face": "(0001)", "contact": "C49-TiSi2", "contact_structure": "C49", "contact_space_group": "Cmcm", "spin": "none, so any magnetic order is left out", "terminating_element": null, "segregated_element": null, "method": "Periodic cells of alternating semiconductor and contact, each with two interfaces and its own orientation of the contact, which takes the strain. The learned potential PET-MAD chose each cell's endings and arrangement. Our DFT code then relaxed all but the semiconductor's middle in r²SCAN (PAW, 480 eV). A barrier joins r²SCAN's Fermi level to the bulk's HSE06 band edges through the electrostatic potential in that middle, with spin–orbit coupling in the valence edge. It is the named face's, and the interface energy is the mean of that face's and the opposite one's. The interface energy is against the bulk semiconductor and the strained contact, whose strain energy is the learned potential's, at the chemical potentials given, which are in the middle of any range that is left free, and against the pure element for any added atoms. That with no reservoir has each cell at the potentials that favour it least, of those that the two crystals allow. A relaxation has settled once its forces are under 0.12 eV/Å and the next step promises under 0.03 eV, or once they are under 0.35 eV/Å and two steps have gained under 0.03 eV.", "check_against_measurements": {"summary": "The calculated electron barriers were compared with 84 published values, for cleanly laid metals and a few silicides on 16 semiconductors, and their difference between two semiconductors under one contact was 0.42 eV off (root mean square), or 0.38 eV without two partly finished cases. Diamond, SiC, GaN and ZnO were then set aside, as their barriers had been 0.6 to 1.2 eV off in separate checks of changing the contact, and on the other eleven it was 0.30 eV off, against 0.58 eV for predicting none, with barriers that were 0.16 eV too low on average, and nearly 0.4 eV on ZnS, ZnTe and CdTe. The difference between two contacts on one III–V crystal was worse than predicting none, and so was that between two nitrides or other such compounds on Si or Ge. On Ge, counting a later comparison, six of the seven contacts that were calculated under 0.35 eV measure 0.49 to 0.60. The ordered alloys, InAs, GaSb, AlSb, AlP, BP, BAs, BeTe, CdSe, the polar faces of CdS, compound contacts on any of these but Si and Ge, hole barriers, interface energies and the effect of changing the face are unchecked.", "properties": {"electron barrier": {"bar": "missed, with an error in a change of 0.42 eV, against a bar of 0.40 and 1.50 for predicting no change, once two partly finished cases are counted", "least_change_taken_as_resolved": "0.45 eV"}}, "failed": {"a barrier's change between two contacts on one III–V crystal": "an error in a change of 0.22 eV, against a bar of 0.40 and 0.17 for predicting no change", "a barrier's change between two nitrides or other such compounds on Si or Ge": "an error in a change of 0.36 eV, against a bar of 0.40 and 0.26 for predicting no change"}}, "notes": ["on this polar face the barrier is rough, as the potential's slope in the semiconductor's middle is followed in a straight line to the face", "every interface is clean and at 0 K; the search lets the outer 3 to 4 Å of each crystal mix, which for a reactive metal can take up most or all of the contact, as that may be only 11 Å thick", "the search is short and can miss the lowest arrangement, and the barriers have no image lowering or band bending", "the k-mesh is shifted to leave out the zone's centre, so states at a band's very edge aren't sampled; a negative barrier means that the Fermi level lies in the band, and its size is rough", "VASP supplied the band edges' small steps from the k-mesh to the true extrema, and the spin–orbit shift", "the search could add or remove outer atoms, so the element that meets the contact needn't be the one that usually ends this face"], "caution": "Some of these results are doubtful; see the notes after them.", "electron_barrier_eV": -0.09, "hole_barrier_eV": 1.51, "hse06_band_gap_eV": 1.41, "interface_energy_J_per_m2": -0.01, "interface_energy_with_no_reservoir_J_per_m2": 1.09, "values_are": "means over the cells", "cells_without_a_result": 0, "barrier_standard_error_eV": 0.1, "barrier_standard_error_is": "from the 0.14 eV by which such a contact's cells usually scatter", "chemical_potentials_against_the_elements_eV": {"Cd": -0.76, "Se": -0.76, "Ti": -0.83, "Si": -0.41}, "cells": [{"contact_face": "(010)", "contact_strains_percent": [5.6, 2.7], "area_angstrom2": 81.8, "formula": "Cd35Se42Si48Ti31", "electron_barrier_eV": -0.1, "hole_barrier_eV": 1.52, "interface_energy_J_per_m2": -0.03, "rough_electron_barrier_at_the_opposite_face_eV": -0.31, "k_mesh": [4, 4, 1], "largest_force_eV_per_angstrom": 0.06, "relaxation_settled": true, "thickest_mixed_layer_angstrom": 0.0, "contact_atoms": 79, "contact_atoms_over_3.6_angstrom_from_the_semiconductors": 54, "structure_from_the_learned_potential": {"lattice_angstrom": [[0.0, 7.528, 0.0], [-10.865, -3.764, 0.0], [-2.061, -3.525, 41.485]], "species": ["Ti", "Ti", "Ti", "Ti", "Ti", "Ti", "Si", "Si", "Si", "Si", "Si", "Si", "Si", "Si", "Si", "Si", "Si", "Si", "Ti", "Ti", "Ti", "Ti", "Ti", "Ti", "Ti", "Se", "Se", "Se", "Se", "Se", "Se", "Cd", "Cd", "Cd", "Cd", "Cd", "Se", "Se", "Se", "Se", "Se", "Cd", "Cd", "Cd", "Cd", "Cd", "Se", "Se", "Se", "Se", "Se", "Cd", "Cd", "Cd", "Cd", "Cd", "Se", "Se", "Se", "Se", "Se", "Cd", "Cd", "Cd", "Cd", "Cd", "Se", "Se", "Se", "Se", "Se", "Cd", "Cd", "Cd", "Cd", "Cd", "Se", "Se", "Se", "Se", "Se", "Cd", "Cd", "Cd", "Cd", "Cd", "Se", "Se", "Se", "Se", "Se", "Cd", "Cd", "Cd", "Cd", "Cd", "Se", "Se", "Se", "Se", "Se", "Se", "Ti", "Ti", "Ti", "Ti", "Ti", "Ti", "Si", "Si", "Si", "Si", "Si", "Si", "Si", "Si", "Si", "Si", "Si", "Si", "Ti", "Ti", "Ti", "Ti", "Ti", "Ti", "Si", "Si", "Si", "Si", "Si", "Si", "Si", "Si", "Si", "Si", "Si", "Si", "Ti", "Ti", "Ti", "Ti", "Ti", "Ti", "Si", "Si", "Si", "Si", "Si", "Si", "Si", "Si", "Si", "Si", "Si", "Si"], "cartesian_positions_angstrom": [[-6.848, 3.809, -17.977], [-10.51, 3.809, -17.976], [-6.857, 0.044, -17.978], [-10.501, 0.044, -17.978], [-3.251, 0.046, -17.967], [-3.242, 3.81, -17.967], [-8.679, 1.909, -17.395], [-8.679, -1.822, -17.393], [-1.447, 5.683, -17.329], [-5.046, 1.92, -17.328], [-1.447, 1.934, -17.328], [-5.046, 5.698, -17.328], [-8.676, 3.804, -15.863], [-8.679, 0.042, -15.798], [-1.455, 0.042, -15.759], [-5.037, 3.807, -15.757], [-5.071, 0.042, -15.722], [-1.417, 3.806, -15.724], [-10.446, 1.976, -15.389], [-6.91, 1.972, -15.389], [-6.91, -1.894, -15.388], [-10.446, -1.898, -15.389], [-3.244, 5.687, -15.349], [-3.246, 1.925, -15.349], [-8.674, 3.8, -13.42], [-10.424, 1.944, -12.851], [-10.431, -1.874, -12.848], [-6.929, 1.943, -12.85], [-6.926, -1.869, -12.846], [-3.237, 5.701, -12.776], [-3.254, 1.938, -12.776], [-5.018, 0.05, -11.891], [-1.468, 3.813, -11.891], [-8.679, 0.038, -11.829], [-1.361, 0.052, -11.813], [-5.133, 3.816, -11.808], [-0.079, -0.01, -9.391], [-6.434, 3.755, -9.392], [-2.135, 3.75, -9.31], [-4.378, -0.014, -9.307], [-8.691, -0.024, -9.227], [-10.885, -1.321, -8.38], [-6.495, -1.32, -8.381], [-8.688, 2.525, -8.446], [-2.161, 6.244, -8.376], [-4.351, 2.481, -8.376], [-10.865, -1.255, -5.757], [-6.519, -1.255, -5.757], [-8.692, 2.509, -5.757], [-2.173, 6.273, -5.757], [-4.346, 2.509, -5.757], [-8.692, 0.0, -4.877], [-4.346, 0.0, -4.877], [-6.519, 3.764, -4.877], [0.0, 0.0, -4.877], [-2.173, 3.764, -4.877], [-8.692, 0.0, -2.212], [-4.346, 0.0, -2.212], [-6.519, 3.764, -2.212], [0.0, 0.0, -2.212], [-2.173, 3.764, -2.212], [-10.865, -1.255, -1.332], [-6.519, -1.255, -1.332], [-8.692, 2.509, -1.332], [-2.173, 6.273, -1.332], [-4.346, 2.509, -1.332], [-10.865, -1.255, 1.332], [-6.519, -1.255, 1.332], [-8.692, 2.509, 1.332], [-2.173, 6.273, 1.332], [-4.346, 2.509, 1.332], [-8.692, 0.0, 2.212], [-4.346, 0.0, 2.212], [-6.519, 3.764, 2.212], [0.0, 0.0, 2.212], [-2.173, 3.764, 2.212], [-8.692, 0.0, 4.877], [-4.346, 0.0, 4.877], [-6.519, 3.764, 4.877], [0.0, 0.0, 4.877], [-2.173, 3.764, 4.877], [-10.865, -1.255, 5.757], [-6.519, -1.255, 5.757], [-8.692, 2.509, 5.757], [-2.173, 6.273, 5.757], [-4.346, 2.509, 5.757], [-10.868, -1.171, 8.451], [-6.491, -1.215, 8.434], [-8.716, 2.506, 8.44], [-2.134, 6.276, 8.434], [-4.387, 2.528, 8.43], [0.009, 7.598, 9.229], [-6.556, 3.8, 9.241], [-4.298, 0.022, 9.264], [-2.225, 3.791, 9.343], [-8.658, 0.035, 9.398], [-7.198, 0.291, 11.88], [-3.417, 4.046, 11.878], [-3.561, 0.273, 11.892], [-10.724, 0.31, 11.896], [-7.078, 4.039, 11.902], [-10.753, -3.483, 11.922], [-5.31, 2.167, 12.93], [-5.315, -1.59, 12.931], [-1.675, 5.915, 12.94], [-1.674, 2.194, 12.94], [-8.94, -1.563, 12.946], [-8.94, 2.148, 12.944], [-5.319, 0.287, 14.874], [-5.301, 4.051, 14.873], [-1.692, 0.288, 14.877], [-8.929, 4.053, 14.88], [-1.682, 4.053, 14.889], [-8.934, 0.29, 14.895], [-3.498, 2.17, 14.906], [-7.121, -1.593, 14.91], [-3.499, 5.932, 14.907], [-7.12, 2.168, 14.912], [-10.742, -1.591, 14.919], [-10.743, 2.17, 14.924], [-3.5, 0.286, 16.854], [-3.499, 4.049, 16.858], [-7.118, 0.286, 16.862], [-7.118, 4.05, 16.855], [-10.742, 0.286, 16.867], [-10.742, -3.476, 16.858], [-5.309, 2.167, 17.47], [-5.308, -1.597, 17.47], [-8.93, 2.168, 17.473], [-8.929, -1.596, 17.473], [-1.689, 5.932, 17.472], [-1.689, 2.167, 17.472], [-5.306, 0.285, 18.981], [-5.307, 4.049, 18.981], [-8.926, 0.285, 18.985], [-8.927, 4.049, 18.983], [-1.688, 4.049, 18.984], [-1.687, 0.285, 18.983], [-7.114, 2.167, 19.574], [-7.114, -1.598, 19.574], [-10.739, 2.166, 19.577], [-10.739, -1.596, 19.577], [-3.498, 5.931, 19.574], [-3.498, 2.167, 19.574], [-7.111, 0.288, 21.523], [-7.116, 4.052, 21.524], [-10.739, 0.288, 21.522], [-10.739, -3.476, 21.517], [-3.502, 4.052, 21.523], [-3.497, 0.288, 21.524], [-5.307, 2.17, 21.574], [-5.308, -1.593, 21.574], [-8.927, 2.169, 21.569], [-8.927, -1.594, 21.569], [-1.688, 5.933, 21.569], [-1.688, 2.17, 21.569]]}, "structure_relaxed_in_r2scan": {"lattice_angstrom": [[0.0, 7.528, 0.0], [-10.865, -3.764, 0.0], [-2.063, -3.518, 41.472]], "species": ["Ti", "Ti", "Ti", "Ti", "Ti", "Ti", "Si", "Si", "Si", "Si", "Si", "Si", "Si", "Si", "Si", "Si", "Si", "Si", "Ti", "Ti", "Ti", "Ti", "Ti", "Ti", "Ti", "Se", "Se", "Se", "Se", "Se", "Se", "Cd", "Cd", "Cd", "Cd", "Cd", "Se", "Se", "Se", "Se", "Se", "Cd", "Cd", "Cd", "Cd", "Cd", "Se", "Se", "Se", "Se", "Se", "Cd", "Cd", "Cd", "Cd", "Cd", "Se", "Se", "Se", "Se", "Se", "Cd", "Cd", "Cd", "Cd", "Cd", "Se", "Se", "Se", "Se", "Se", "Cd", "Cd", "Cd", "Cd", "Cd", "Se", "Se", "Se", "Se", "Se", "Cd", "Cd", "Cd", "Cd", "Cd", "Se", "Se", "Se", "Se", "Se", "Cd", "Cd", "Cd", "Cd", "Cd", "Se", "Se", "Se", "Se", "Se", "Se", "Ti", "Ti", "Ti", "Ti", "Ti", "Ti", "Si", "Si", "Si", "Si", "Si", "Si", "Si", "Si", "Si", "Si", "Si", "Si", "Ti", "Ti", "Ti", "Ti", "Ti", "Ti", "Si", "Si", "Si", "Si", "Si", "Si", "Si", "Si", "Si", "Si", "Si", "Si", "Ti", "Ti", "Ti", "Ti", "Ti", "Ti", "Si", "Si", "Si", "Si", "Si", "Si", "Si", "Si", "Si", "Si", "Si", "Si"], "cartesian_positions_angstrom": [[-6.862, 3.803, -18.007], [-10.493, 3.804, -18.007], [-6.85, 0.04, -17.974], [-10.504, 0.04, -17.974], [-3.248, 0.042, -17.98], [-3.241, 3.802, -17.98], [-8.678, 1.931, -17.398], [-8.677, -1.851, -17.398], [-1.438, 5.688, -17.331], [-5.054, 1.925, -17.331], [-1.437, 1.919, -17.331], [-5.05, 5.684, -17.331], [-8.678, 3.804, -15.858], [-8.677, 0.04, -15.832], [-1.435, 0.039, -15.782], [-5.055, 3.807, -15.783], [-5.052, 0.042, -15.776], [-1.439, 3.804, -15.776], [-10.427, 1.982, -15.389], [-6.928, 1.983, -15.388], [-6.928, -1.903, -15.388], [-10.427, -1.902, -15.388], [-3.245, 5.688, -15.33], [-3.246, 1.923, -15.333], [-8.678, 3.8, -13.406], [-10.458, 1.939, -12.842], [-10.452, -1.866, -12.843], [-6.903, 1.935, -12.843], [-6.9, -1.872, -12.841], [-3.244, 5.691, -12.768], [-3.247, 1.927, -12.763], [-5.028, 0.043, -11.91], [-1.464, 3.81, -11.909], [-8.678, 0.036, -11.888], [-1.346, 0.048, -11.83], [-5.145, 3.808, -11.827], [-0.067, -0.007, -9.37], [-6.444, 3.756, -9.372], [-2.131, 3.754, -9.303], [-4.382, -0.011, -9.302], [-8.688, -0.016, -9.251], [-10.872, -1.314, -8.4], [-6.506, -1.316, -8.4], [-8.688, 2.534, -8.466], [-2.168, 6.251, -8.397], [-4.345, 2.487, -8.396], [-10.865, -1.255, -5.757], [-6.519, -1.255, -5.757], [-8.692, 2.509, -5.757], [-2.173, 6.273, -5.757], [-4.346, 2.509, -5.757], [-8.692, 0.0, -4.877], [-4.346, 0.0, -4.877], [-6.519, 3.764, -4.877], [0.0, 0.0, -4.877], [-2.173, 3.764, -4.877], [-8.692, 0.0, -2.212], [-4.346, 0.0, -2.212], [-6.519, 3.764, -2.212], [0.0, 0.0, -2.212], [-2.173, 3.764, -2.212], [-10.865, -1.255, -1.332], [-6.519, -1.255, -1.332], [-8.692, 2.509, -1.332], [-2.173, 6.273, -1.332], [-4.346, 2.509, -1.332], [-10.865, -1.255, 1.332], [-6.519, -1.255, 1.332], [-8.692, 2.509, 1.332], [-2.173, 6.273, 1.332], [-4.346, 2.509, 1.332], [-8.692, 0.0, 2.212], [-4.346, 0.0, 2.212], [-6.519, 3.764, 2.212], [0.0, 0.0, 2.212], [-2.173, 3.764, 2.212], [-8.692, 0.0, 4.877], [-4.346, 0.0, 4.877], [-6.519, 3.764, 4.877], [0.0, 0.0, 4.877], [-2.173, 3.764, 4.877], [-10.865, -1.255, 5.757], [-6.519, -1.255, 5.757], [-8.692, 2.509, 5.757], [-2.173, 6.273, 5.757], [-4.346, 2.509, 5.757], [-10.867, -1.157, 8.432], [-6.495, -1.198, 8.413], [-8.717, 2.515, 8.416], [-2.132, 6.286, 8.41], [-4.391, 2.542, 8.407], [0.01, 7.612, 9.254], [-6.564, 3.818, 9.267], [-4.298, 0.035, 9.288], [-2.224, 3.802, 9.375], [-8.664, 0.054, 9.454], [-7.217, 0.283, 11.88], [-3.389, 4.032, 11.877], [-3.584, 0.263, 11.892], [-10.717, 0.309, 11.903], [-7.058, 4.034, 11.907], [-10.754, -3.483, 11.925], [-5.31, 2.16, 12.96], [-5.317, -1.593, 12.961], [-1.668, 5.901, 12.967], [-1.667, 2.199, 12.968], [-8.944, -1.558, 12.971], [-8.943, 2.133, 12.972], [-5.322, 0.283, 14.879], [-5.294, 4.047, 14.875], [-1.693, 0.285, 14.875], [-8.927, 4.049, 14.876], [-1.678, 4.05, 14.896], [-8.934, 0.286, 14.902], [-3.496, 2.166, 14.898], [-7.121, -1.597, 14.905], [-3.499, 5.927, 14.899], [-7.118, 2.165, 14.905], [-10.741, -1.595, 14.917], [-10.741, 2.168, 14.92], [-3.5, 0.284, 16.866], [-3.498, 4.048, 16.871], [-7.118, 0.284, 16.875], [-7.116, 4.049, 16.867], [-10.741, 0.285, 16.883], [-10.742, -3.478, 16.872], [-5.308, 2.166, 17.434], [-5.308, -1.598, 17.434], [-8.929, 2.168, 17.437], [-8.929, -1.597, 17.438], [-1.688, 5.931, 17.436], [-1.687, 2.167, 17.436], [-5.308, 0.285, 18.985], [-5.308, 4.049, 18.985], [-8.931, 0.285, 18.99], [-8.926, 4.049, 18.986], [-1.686, 4.049, 18.988], [-1.691, 0.286, 18.986], [-7.116, 2.166, 19.562], [-7.116, -1.597, 19.561], [-10.74, 2.176, 19.562], [-10.742, -1.605, 19.561], [-3.5, 5.932, 19.561], [-3.5, 2.169, 19.561], [-7.112, 0.285, 21.508], [-7.116, 4.05, 21.514], [-10.74, 0.286, 21.498], [-10.74, -3.478, 21.517], [-3.505, 4.05, 21.507], [-3.5, 0.286, 21.514], [-5.308, 2.168, 21.551], [-5.308, -1.596, 21.549], [-8.927, 2.17, 21.543], [-8.927, -1.598, 21.542], [-1.689, 5.934, 21.542], [-1.689, 2.166, 21.543]]}}, {"contact_face": "(010)", "contact_strains_percent": [6.7, 1.6], "area_angstrom2": 81.8, "formula": "Cd34Se41Si48Ti31", "electron_barrier_eV": -0.09, "hole_barrier_eV": 1.5, "interface_energy_J_per_m2": 0.02, "rough_electron_barrier_at_the_opposite_face_eV": -0.33, "k_mesh": [4, 4, 1], "largest_force_eV_per_angstrom": 0.073, "relaxation_settled": true, "thickest_mixed_layer_angstrom": 0.0, "contact_atoms": 79, "contact_atoms_over_3.6_angstrom_from_the_semiconductors": 50, "structure_from_the_learned_potential": {"lattice_angstrom": [[0.0, 7.528, 0.0], [-10.865, -3.764, 0.0], [4.135, 3.592, 41.495]], "species": ["Ti", "Ti", "Ti", "Ti", "Ti", "Ti", "Si", "Si", "Si", "Si", "Si", "Si", "Si", "Si", "Si", "Si", "Si", "Si", "Ti", "Ti", "Ti", "Ti", "Ti", "Ti", "Ti", "Se", "Se", "Se", "Se", "Se", "Cd", "Cd", "Cd", "Cd", "Se", "Se", "Se", "Se", "Se", "Cd", "Cd", "Cd", "Cd", "Cd", "Se", "Se", "Se", "Se", "Se", "Cd", "Cd", "Cd", "Cd", "Cd", "Se", "Se", "Se", "Se", "Se", "Cd", "Cd", "Cd", "Cd", "Cd", "Se", "Se", "Se", "Se", "Se", "Cd", "Cd", "Cd", "Cd", "Cd", "Se", "Se", "Se", "Se", "Se", "Cd", "Cd", "Cd", "Cd", "Cd", "Se", "Se", "Se", "Se", "Se", "Cd", "Cd", "Cd", "Cd", "Cd", "Se", "Se", "Se", "Se", "Se", "Se", "Ti", "Ti", "Ti", "Ti", "Ti", "Ti", "Si", "Si", "Si", "Si", "Si", "Si", "Si", "Si", "Si", "Si", "Si", "Si", "Ti", "Ti", "Ti", "Ti", "Ti", "Ti", "Si", "Si", "Si", "Si", "Si", "Si", "Si", "Si", "Si", "Si", "Si", "Si", "Ti", "Ti", "Ti", "Ti", "Ti", "Ti", "Si", "Si", "Si", "Si", "Si", "Si", "Si", "Si", "Si", "Si", "Si", "Si"], "cartesian_positions_angstrom": [[-10.709, 2.35, -18.01], [-7.092, 2.329, -17.991], [-3.482, 6.117, -17.989], [-10.712, -1.424, -17.998], [-3.455, 2.337, -17.986], [-7.108, -1.412, -17.986], [-5.302, 4.209, -17.42], [-1.647, 4.242, -17.425], [-8.903, 4.218, -17.402], [-1.666, 0.462, -17.4], [-8.886, 0.468, -17.386], [-5.291, 0.473, -17.361], [-3.466, 4.248, -15.836], [-10.715, 0.557, -15.817], [-10.733, -3.385, -15.803], [-7.109, 4.21, -15.765], [-3.462, 0.461, -15.767], [-7.094, 0.458, -15.707], [-5.294, -1.499, -15.457], [-9.004, -1.434, -15.438], [-8.861, 2.356, -15.419], [-1.591, 2.401, -15.41], [-5.192, 2.374, -15.409], [-1.734, 6.082, -15.393], [-3.651, 4.525, -13.414], [-10.642, -1.42, -13.303], [-5.723, -1.646, -12.912], [-4.44, 2.194, -12.916], [-8.67, 2.52, -12.854], [-1.746, 6.027, -12.802], [-10.646, -3.578, -11.79], [-6.476, 3.502, -11.745], [-3.826, -0.155, -11.695], [-9.517, 0.316, -11.727], [-8.758, -0.023, -9.285], [-2.172, 3.77, -9.627], [-10.895, -3.733, -9.225], [-4.283, 0.026, -9.169], [-6.499, 3.734, -9.184], [-11.052, -1.172, -8.381], [-6.501, -1.242, -8.416], [-8.728, 2.499, -8.385], [-2.155, 6.08, -8.396], [-4.154, 2.61, -8.389], [-10.865, -1.255, -5.757], [-6.519, -1.255, -5.757], [-8.692, 2.509, -5.757], [-2.173, 6.273, -5.757], [-4.346, 2.509, -5.757], [-8.692, 0.0, -4.877], [-4.346, 0.0, -4.877], [-6.519, 3.764, -4.877], [0.0, 0.0, -4.877], [-2.173, 3.764, -4.877], [-8.692, 0.0, -2.212], [-4.346, 0.0, -2.212], [-6.519, 3.764, -2.212], [0.0, 0.0, -2.212], [-2.173, 3.764, -2.212], [-10.865, -1.255, -1.332], [-6.519, -1.255, -1.332], [-8.692, 2.509, -1.332], [-2.173, 6.273, -1.332], [-4.346, 2.509, -1.332], [-10.865, -1.255, 1.332], [-6.519, -1.255, 1.332], [-8.692, 2.509, 1.332], [-2.173, 6.273, 1.332], [-4.346, 2.509, 1.332], [-8.692, 0.0, 2.212], [-4.346, 0.0, 2.212], [-6.519, 3.764, 2.212], [0.0, 0.0, 2.212], [-2.173, 3.764, 2.212], [-8.692, 0.0, 4.877], [-4.346, 0.0, 4.877], [-6.519, 3.764, 4.877], [0.0, 0.0, 4.877], [-2.173, 3.764, 4.877], [-10.865, -1.255, 5.757], [-6.519, -1.255, 5.757], [-8.692, 2.509, 5.757], [-2.173, 6.273, 5.757], [-4.346, 2.509, 5.757], [-10.904, -1.222, 8.432], [-6.523, -1.17, 8.452], [-8.668, 2.509, 8.437], [-2.138, 6.296, 8.429], [-4.385, 2.51, 8.434], [-6.525, 3.835, 9.23], [0.037, 0.031, 9.247], [-2.224, 3.789, 9.258], [-4.301, 0.027, 9.358], [-8.74, 0.035, 9.383], [-3.044, 0.282, 11.879], [-10.124, 0.288, 11.878], [-6.592, 0.31, 11.897], [-2.904, 4.037, 11.897], [-10.253, -3.49, 11.902], [-6.578, 4.045, 11.923], [-1.149, 5.931, 12.931], [-1.144, 2.172, 12.931], [-4.783, 2.149, 12.942], [-8.382, 2.147, 12.944], [-4.784, -1.568, 12.943], [-8.381, -1.565, 12.946], [-2.961, 5.934, 14.89], [-2.96, 2.168, 14.891], [-10.204, -1.593, 14.892], [-10.205, 2.168, 14.894], [-1.157, 0.287, 14.891], [-1.14, 4.051, 14.893], [-4.766, 4.053, 14.896], [-8.395, 4.053, 14.898], [-6.582, -1.591, 14.903], [-6.583, 2.17, 14.906], [-4.775, 0.289, 14.911], [-8.389, 0.29, 14.915], [-6.581, 4.05, 16.86], [-10.206, -3.479, 16.856], [-2.956, 0.284, 16.86], [-6.581, 0.285, 16.87], [-10.206, 0.285, 16.863], [-2.957, 4.049, 16.855], [-4.77, -1.596, 17.438], [-8.394, -1.596, 17.44], [-1.149, 2.167, 17.437], [-4.77, 2.169, 17.438], [-8.394, 2.17, 17.44], [-1.149, 5.932, 17.437], [-6.581, -1.595, 19.01], [-10.205, -1.595, 19.011], [-2.958, 2.169, 19.009], [-6.581, 2.171, 19.008], [-10.204, 2.171, 19.011], [-2.958, 5.933, 19.009], [-4.766, 0.287, 19.563], [-8.394, 0.288, 19.564], [-1.148, 4.051, 19.565], [-4.766, 4.05, 19.562], [-8.393, 4.052, 19.567], [-1.148, 0.286, 19.571], [-6.579, 0.292, 21.518], [-10.205, 0.295, 21.528], [-2.959, 4.057, 21.527], [-6.578, 4.062, 21.518], [-10.205, -3.469, 21.528], [-2.962, 0.292, 21.528], [-4.763, -1.591, 21.541], [-8.394, -1.587, 21.547], [-1.155, 2.174, 21.55], [-4.769, 2.174, 21.543], [-8.385, 2.174, 21.544], [-1.145, 5.935, 21.552]]}, "structure_relaxed_in_r2scan": {"lattice_angstrom": [[0.0, 7.528, 0.0], [-10.865, -3.764, 0.0], [4.124, 3.59, 41.489]], "species": ["Ti", "Ti", "Ti", "Ti", "Ti", "Ti", "Si", "Si", "Si", "Si", "Si", "Si", "Si", "Si", "Si", "Si", "Si", "Si", "Ti", "Ti", "Ti", "Ti", "Ti", "Ti", "Ti", "Se", "Se", "Se", "Se", "Se", "Cd", "Cd", "Cd", "Cd", "Se", "Se", "Se", "Se", "Se", "Cd", "Cd", "Cd", "Cd", "Cd", "Se", "Se", "Se", "Se", "Se", "Cd", "Cd", "Cd", "Cd", "Cd", "Se", "Se", "Se", "Se", "Se", "Cd", "Cd", "Cd", "Cd", "Cd", "Se", "Se", "Se", "Se", "Se", "Cd", "Cd", "Cd", "Cd", "Cd", "Se", "Se", "Se", "Se", "Se", "Cd", "Cd", "Cd", "Cd", "Cd", "Se", "Se", "Se", "Se", "Se", "Cd", "Cd", "Cd", "Cd", "Cd", "Se", "Se", "Se", "Se", "Se", "Se", "Ti", "Ti", "Ti", "Ti", "Ti", "Ti", "Si", "Si", "Si", "Si", "Si", "Si", "Si", "Si", "Si", "Si", "Si", "Si", "Ti", "Ti", "Ti", "Ti", "Ti", "Ti", "Si", "Si", "Si", "Si", "Si", "Si", "Si", "Si", "Si", "Si", "Si", "Si", "Ti", "Ti", "Ti", "Ti", "Ti", "Ti", "Si", "Si", "Si", "Si", "Si", "Si", "Si", "Si", "Si", "Si", "Si", "Si"], "cartesian_positions_angstrom": [[-10.705, 2.353, -18.027], [-7.076, 2.332, -18.018], [-3.47, 6.106, -18.029], [-10.706, -1.426, -18.015], [-3.456, 2.354, -18.036], [-7.081, -1.406, -18.02], [-5.274, 4.213, -17.42], [-1.642, 4.244, -17.424], [-8.887, 4.224, -17.394], [-1.653, 0.468, -17.413], [-8.872, 0.46, -17.366], [-5.284, 0.471, -17.353], [-3.443, 4.232, -15.842], [-10.706, 0.553, -15.802], [-10.715, -3.383, -15.813], [-7.08, 4.192, -15.783], [-3.438, 0.46, -15.798], [-7.083, 0.471, -15.699], [-5.248, -1.51, -15.449], [-8.949, -1.43, -15.423], [-8.891, 2.353, -15.424], [-1.613, 2.41, -15.45], [-5.157, 2.388, -15.421], [-1.713, 6.076, -15.386], [-3.648, 4.456, -13.412], [-10.658, -1.424, -13.312], [-5.742, -1.646, -12.915], [-4.522, 2.178, -12.885], [-8.677, 2.512, -12.823], [-1.779, 6.054, -12.793], [-10.674, -3.593, -11.839], [-6.494, 3.539, -11.756], [-3.861, -0.162, -11.736], [-9.526, 0.309, -11.758], [-8.766, -0.02, -9.278], [-2.173, 3.767, -9.602], [-10.895, -3.733, -9.236], [-4.284, 0.018, -9.17], [-6.502, 3.744, -9.164], [-11.04, -1.187, -8.397], [-6.511, -1.231, -8.438], [-8.728, 2.506, -8.403], [-2.153, 6.096, -8.416], [-4.175, 2.595, -8.412], [-10.865, -1.255, -5.757], [-6.519, -1.255, -5.757], [-8.692, 2.509, -5.757], [-2.173, 6.273, -5.757], [-4.346, 2.509, -5.757], [-8.692, 0.0, -4.877], [-4.346, 0.0, -4.877], [-6.519, 3.764, -4.877], [0.0, 0.0, -4.877], [-2.173, 3.764, -4.877], [-8.692, 0.0, -2.212], [-4.346, 0.0, -2.212], [-6.519, 3.764, -2.212], [0.0, 0.0, -2.212], [-2.173, 3.764, -2.212], [-10.865, -1.255, -1.332], [-6.519, -1.255, -1.332], [-8.692, 2.509, -1.332], [-2.173, 6.273, -1.332], [-4.346, 2.509, -1.332], [-10.865, -1.255, 1.332], [-6.519, -1.255, 1.332], [-8.692, 2.509, 1.332], [-2.173, 6.273, 1.332], [-4.346, 2.509, 1.332], [-8.692, 0.0, 2.212], [-4.346, 0.0, 2.212], [-6.519, 3.764, 2.212], [0.0, 0.0, 2.212], [-2.173, 3.764, 2.212], [-8.692, 0.0, 4.877], [-4.346, 0.0, 4.877], [-6.519, 3.764, 4.877], [0.0, 0.0, 4.877], [-2.173, 3.764, 4.877], [-10.865, -1.255, 5.757], [-6.519, -1.255, 5.757], [-8.692, 2.509, 5.757], [-2.173, 6.273, 5.757], [-4.346, 2.509, 5.757], [-10.898, -1.207, 8.409], [-6.521, -1.159, 8.431], [-8.665, 2.514, 8.414], [-2.136, 6.31, 8.407], [-4.385, 2.518, 8.411], [-6.526, 3.846, 9.248], [0.042, 0.046, 9.266], [-2.221, 3.801, 9.277], [-4.304, 0.039, 9.39], [-8.729, 0.046, 9.429], [-3.066, 0.274, 11.868], [-10.103, 0.28, 11.871], [-6.593, 0.313, 11.896], [-2.881, 4.032, 11.888], [-10.269, -3.494, 11.895], [-6.575, 4.048, 11.918], [-1.148, 5.927, 12.952], [-1.142, 2.172, 12.953], [-4.788, 2.137, 12.96], [-8.374, 2.135, 12.962], [-4.789, -1.561, 12.959], [-8.377, -1.556, 12.961], [-2.961, 5.932, 14.88], [-2.957, 2.166, 14.879], [-10.2, -1.594, 14.883], [-10.204, 2.166, 14.883], [-1.161, 0.285, 14.872], [-1.133, 4.05, 14.876], [-4.763, 4.05, 14.873], [-8.394, 4.05, 14.876], [-6.581, -1.592, 14.897], [-6.581, 2.17, 14.9], [-4.778, 0.288, 14.896], [-8.385, 0.288, 14.9], [-6.58, 4.053, 16.873], [-10.205, -3.477, 16.867], [-2.959, 0.287, 16.873], [-6.579, 0.288, 16.883], [-10.202, 0.286, 16.874], [-2.957, 4.05, 16.865], [-4.769, -1.596, 17.414], [-8.391, -1.595, 17.413], [-1.148, 2.169, 17.41], [-4.768, 2.171, 17.413], [-8.391, 2.172, 17.414], [-1.149, 5.932, 17.41], [-6.579, -1.595, 19.006], [-10.203, -1.596, 19.002], [-2.958, 2.17, 19.003], [-6.579, 2.17, 19.004], [-10.204, 2.17, 19.001], [-2.959, 5.932, 19.003], [-4.768, 0.288, 19.548], [-8.392, 0.288, 19.544], [-1.15, 4.051, 19.54], [-4.768, 4.051, 19.547], [-8.389, 4.054, 19.546], [-1.151, 0.287, 19.544], [-6.578, 0.292, 21.526], [-10.203, 0.293, 21.529], [-2.959, 4.053, 21.533], [-6.577, 4.056, 21.533], [-10.206, -3.473, 21.516], [-2.958, 0.291, 21.534], [-4.762, -1.595, 21.532], [-8.395, -1.59, 21.525], [-1.154, 2.176, 21.528], [-4.766, 2.173, 21.537], [-8.385, 2.168, 21.53], [-1.148, 5.928, 21.527]]}}], "notes_on_the_results": {"notes": ["in cells 1 and 2 the two interfaces together are rich in the semiconductor's anions, as the search could choose among a face's endings and add atoms; a real contact with fewer to draw on could have another barrier", "at electron barriers under 0.16 eV the Fermi level is inside r²SCAN's own conduction band, whose electrons may hold the barrier up", "a negative interface energy may mean that the two crystals gain by reacting, or may come from where a free chemical potential was put in its range. The barrier is that of the arrangements found, and another search could give a different one", "the search could add or remove atoms at the chemical potentials given, as if from a reservoir, and the interface energy includes what that gained; had the two crystals been their only source, with pure elements left over, the same cells would give 1.09 J/m², or less if those elements reacted in turn", "the calculated gap is 0.2 to 0.4 eV narrower than the measured one"]}, "run_times": ["structure search with the learned potential PET-MAD, 3 runs (86 to 156 atoms): 656 to 848 s each on 16 vCPUs (AMD EPYC, Intel Xeon).", "r²SCAN relaxation in our DFT code, 2 runs (154 to 156 atoms): 208 to 238 s each on 16 vCPUs (AMD EPYC).", "r²SCAN single point in our DFT code (156 atoms): 331 s on 60 vCPUs (AMD EPYC).", "r²SCAN single point in our DFT code (154 atoms): 193 s on 60 vCPUs (AMD EPYC)."]}